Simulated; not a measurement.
{"formula": "InP2S6", "space_group": "R3", "property": "magnetic ground state among collinear orders", "method": {"name": "r²SCAN+rVV10", "program": "dft", "known_error": "On metals with no moment on V to Ni or in an f shell in our tests, it told rightly whether a magnet has a net moment or is an antiferromagnet in 4 of 7, gave moments to 7 of 18 that have no magnetic order, and made weak magnets' moments several times too large. Its competing phases and elements may have used any of our builds. Put on one zero, their energies agreed within 0.13 meV per atom in nine of ten, but about one magnetic run in fifty ended in another state."}, "notes": ["The moments are spins alone, and a site's is that within a sphere whose radius is about 0.4 of its atom's shortest bond.", "A label such as S1 counts that element's sites, in the structure's order."], "caution": "Some of these results are doubtful; see the notes after them.", "values": {"magnetic_order": "ferromagnetic", "kind_of_order_is_decided_in_this_method": false, "net_moment_μB_per_formula_unit": 0.9, "magnetisation_T": 0.051, "site_moments_μB": {"S1": 0.07, "S2": 0.08}, "spin_polarisation_at_fermi_level_percent": -58, "list_of_orders": [{"order": "parallel spins", "energy_meV_per_magnetic_atom": 0}, {"order": "no moments", "energy_meV_per_magnetic_atom": 1.2}]}, "structure": {"cell": {"a": 6.021, "c": 19.499}, "sites": [["In", "3a", 0, 0, 0], ["P", "3a", 0, 0, 0.2743], ["P", "3a", 0, 0, 0.391], ["S", "9b", 0.0094, 0.3453, 0.0851], ["S", "9b", 0.0111, 0.6677, 0.9136]], "relaxed_in": "r²SCAN+rVV10", "starting_structure": "a calculated one from the Alexandria database"}, "ground_state": {"method": "r²SCAN+rVV10", "program": "dft", "energy_above_hull_meV_per_atom": 91}, "notes_on_the_results": {"notes": ["By their coarse meshes of k-points, the list's energies can be several meV off.", "The polarisation is averaged over about 0.1 eV, and is negative since it favours the minority spin.", "The magnetic order is undecided, since the lowest states are too close to rank with confidence. One of them has no moments, and the values are for another. DFT often gives a metal weak moments that the real one lacks, so this one's may not be real.", "No state is clearly lower than this one, of those found from eight collinear starts. The list's distances and energies, per S, are from rougher runs with fewer k-points, on the structure relaxed from parallel spins. With the two compared states relaxed and with the full k-points, the best other state lies 3.0 meV per S higher. One rougher run, whose opposed spins are slight within the atomic spheres, ended 0.7 meV per S above parallel spins, and isn't counted among the other states.", "The majority spin has a gap of 2.53 eV, with the Fermi level within 0.05 eV of its lower edge."]}}